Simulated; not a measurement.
{"formula": "CaMg4Sn5", "space_group": "P4/mmm", "property": "Bader charges", "method": {"name": "r²SCAN, with Bader's analysis of the density", "program": "our DFT code", "known_error": "In our tests on over 100 crystals, our DFT code's and VASP's mean charges of an element differed by 0.01 e in the median, and by about 0.3 e at most, in perchlorates, where our DFT code's match a calculation with all the electrons."}, "notes": ["A Bader charge is not an oxidation state: in a salt it's usually smaller, and in an alloy it also counts how the atoms share the space.", "Our own script averages the atoms' charges, and gives any maximum of the density on a bond between two like atoms of a non-metal or metalloid to those atoms.", "Electrons between the atoms, as in an electride, count as an atom's unless the density has a maximum there.", "The values leave out spin–orbit coupling.", "The remaining notes are on the crystal's structure and ground state.", "r²SCAN puts grey tin, the reference for Sn, about 0.1 eV per atom too far below white tin, the metal (against the real difference in Mehl et al., arXiv:2010.07168). So a metal's formation energy can be about 0.1 eV too high for each Sn atom, as our fit to measured intermetallics also finds, with a wide scatter. That changes its energy above the hull only where elemental Sn is a competing phase."], "structure": {"cell": {"a": 3.81, "c": 17.014}, "sites": [["Ca", "1a", 0, 0, 0], ["Mg", "2g", 0, 0, 0.2117], ["Mg", "2g", 0, 0, 0.4027], ["Sn", "1d", 0.5, 0.5, 0.5], ["Sn", "2h", 0.5, 0.5, 0.1197], ["Sn", "2h", 0.5, 0.5, 0.3068]], "relaxed_in": "r²SCAN", "starting_structure": "a calculated one from the Alexandria database"}, "values": {"mean_charges_e": {"Ca": 1.33, "Mg": 1.48, "Sn": -1.45}, "mean_basin_volumes_Å3": {"Ca": 15.6, "Mg": 7.9, "Sn": 40.0}}, "ground_state": {"method": "r²SCAN", "program": "our DFT code", "energy_above_hull_meV_per_atom": 156, "magnetic_order": "none"}, "run_times": {"this_property": ["Our DFT code, r²SCAN single point with Bader charges (10 atoms, 324 k-points): 24 s on 4 vCPUs (Intel Xeon)."]}}